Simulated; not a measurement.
{"formula": "CaZn2Sb2", "space_group": "P-3m1", "property": "quasiparticle band gap", "method": {"name": "G₀W₀ from HSE06, without phonons or spin–orbit coupling", "program": "dft", "known_error": "In our tests on six crystals whose gaps in r²SCAN are too narrow to start from, G₀W₀ from HSE06 without spin–orbit coupling was 0.1 to 0.5 eV wider than the measured gap."}, "notes": ["Spin–orbit coupling on Sb can narrow the gap by tenths of an eV or more where its p or d states form a band edge, above all a degenerate one.", "The DFT code gives the quasiparticle levels, and our own scripts extrapolate them in plane waves and k-points and interpolate them onto a denser mesh of k-points."], "values": {"band_gap_eV": 0.68, "gap_type": "direct", "valence_top_at": "Γ", "conduction_bottom_at": "Γ", "least_direct_gap_eV": 0.68, "numerical_error_eV": 0.05, "quasiparticle_weight_at_valence_top": 0.79, "quasiparticle_weight_at_conduction_bottom": 0.79, "gap_between_the_same_states_in_HSE06_eV": 0.51, "gap_between_the_same_states_with_bare_exchange_eV": 4.9, "band_gap_with_spin_orbit_eV": null}, "measured": ["Measured: band gap 0.26 eV (polycrystal, thermal gap from the Seebeck maximum)."], "structure": {"cell": {"a": 4.42, "c": 7.413}, "sites": [["Ca", "1a", 0, 0, 0], ["Zn", "2d", "1/3", "2/3", 0.3684], ["Sb", "2d", "1/3", "2/3", 0.7422]], "relaxed_in": "r²SCAN+rVV10", "starting_structure": "a measured one from the Crystallography Open Database"}, "ground_state": {"method": "r²SCAN+rVV10", "program": "dft", "energy_above_hull_meV_per_atom": 0, "band_gap_eV": 0.15, "band_gap_with_spin_orbit_eV": 0.0, "magnetic_order": "none"}, "notes_on_the_results": {"notes": ["On 144 k-points, with the screening and the empty bands cut off at 100 eV, G₀W₀'s gap is an unconverged 0.74 eV. Extrapolating the mesh, from 64 and 144 points, changes that by −0.01 eV. Extrapolating the basis, by runs with harder PAW files and cutoffs of up to 260 eV on a coarser mesh, and by a remainder that is fitted to higher cutoffs in small cells, changes it by −0.06 eV. The numerical error is about ±0.05 eV, mostly from the basis.", "The gap with spin–orbit coupling isn't given as a value. The coupling leaves r²SCAN with little or no gap. Adding its shifts all the same would leave 0.47 eV, which may be far out."]}, "run_times": {"this_property": ["G₀W₀@HSE06 quasiparticle energies with their ground state, 2 runs (5 atoms, 317 bands, 100 eV screening cutoff): 13 s (2×2×2 k-mesh) and 53 s (4×4×4 k-mesh) on 4 vCPUs (AMD EPYC).", "G₀W₀@HSE06 quasiparticle energies with their ground state, 4 runs (5 atoms): from 12 s (2×2×2 k-mesh, 352 bands, 105 eV screening cutoff) to 33 s (144 k-points, 317 bands, 100 eV screening cutoff) on 16 vCPUs (AMD EPYC), summing to 82 s.", "r²SCAN+rVV10 single point with band energies, 2 runs (5 atoms, 240 k-points): 6 s (bands at 1 k-point) and 8 s (bands at 27 k-points) on 4 vCPUs (AMD EPYC).", "r²SCAN single point, 2 runs (5 atoms): 6 s (75 k-points) and 7 s (375 k-points) on 4 vCPUs (AMD EPYC).", "r²SCAN single point with band energies, 3 runs (5 atoms, 240 k-points): from 7 s (bands at 3 k-points) to 18 s (bands at 139 k-points) on 4 vCPUs, summing to 33 s.", "r²SCAN+SOC single point with band energies (5 atoms, 144 k-points, with a search for the band edges over many further k-points): 7 s on 16 vCPUs (AMD EPYC).", "r²SCAN single point with band energies (5 atoms, 240 k-points, bands at 1 k-point): 6 s on 4 vCPUs (AMD EPYC).", "Together these used 33 vCPU-minutes."]}}